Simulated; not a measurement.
{"formula": "Y5NiZn4", "space_group": "P4/mmm", "property": "electric field gradients and quadrupole couplings", "method": {"name": "r²SCAN", "program": "dft", "known_error": "In our tests on 74 crystals, 83 quadrupole couplings of various elements lay typically 10% from the measured ones, and within 25% four times in five, though small ones can be far off."}, "caution": "Some of these results are doubtful; see the notes after them.", "values": {"sites": null}, "structure": {"cell": {"a": 3.515, "c": 17.71}, "sites": [["Y", "1a", 0, 0, 0], ["Y", "2g", 0, 0, 0.2041], ["Y", "2g", 0, 0, 0.4085], ["Ni", "1d", 0.5, 0.5, 0.5], ["Zn", "2h", 0.5, 0.5, 0.1024], ["Zn", "2h", 0.5, 0.5, 0.3047]], "relaxed_in": "r²SCAN", "starting_structure": "a calculated one from the Alexandria database"}, "ground_state": {"method": "r²SCAN", "program": "dft", "energy_above_hull_meV_per_atom": 13, "magnetic_order": "none"}, "notes_on_the_results": {"notes": ["The gradients are for atoms at rest. Vzz is the tensor's principal value of largest size, in 10²¹ V/m², and η its asymmetry. C_Q is the size of eQVzz/h, for ⁶⁷Zn, which has spin 5/2 and Q = +122 mb (Stone, IAEA, INDC(NDS)-0833, 2021). A site's number counts its element's sites in the structure's order. None is given as a value, since a gradient at Zn didn't settle.", "The gradient at Zn1 didn't settle, since its Vzz of about −0.12 changes by 0.05 on a coarser mesh of k-points.", "At Zn2, Vzz = +0.018 along c and η = 0, so ⁶⁷Zn has C_Q = 0.054 MHz and its highest NQR line at 0.016 MHz. A coarser mesh of k-points changes it by 68%.", "Vzz at other sites: Y1 −1.01, Y2 −0.36, Y3 +0.69, Ni −0.16.", "At another element's site that isn't called unsure, a coarser mesh of k-points may change the gradient by up to a quarter, or by 0.04 × 10²¹ V/m² where it is small."]}, "run_times": {"this_property": ["r²SCAN single point with electric field gradients, 2 runs (10 atoms): 14 s (900 k-points) and 20 s (1,944 k-points) on 16 vCPUs (AMD EPYC)."]}}